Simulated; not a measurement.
{"formula": "Pb3PoO4Br2", "space_group": "Amm2", "property": "band gap", "method": {"name": "HSE06, without phonons or spin–orbit coupling, but for the values that name the coupling", "program": "dft", "known_error": "In our tests on ten halides of Tl or Pb, HSE06 without spin–orbit coupling missed the measured gap by 0.3 eV on average, either way."}, "notes": ["HSE06's band edges were sought on its k-mesh, at points where the ground state's bands lie at or near their edges, and where its own levels pointed to a narrower gap. So a place that symmetry doesn't fix is usually taken from those bands, and is only rough.", "The change that spin–orbit coupling makes to the gap is from HSE06 made self-consistent with it.", "In our tests on five halides of Tl or Pb, HSE06's gap with the coupling was 0.4 to 1.0 eV narrower than the measured one.", "Coordinates of k are in the reciprocal axes of the conventional cell.", "The remaining notes are on the crystal's structure and ground state.", "Nearly all the compounds of Po from which the hull is built are copies of like elements' compounds, so a missing competing phase is likelier than usual."], "structure": {"cell": {"a": 5.688, "b": 5.689, "c": 13.05}, "sites": [["Pb", "2a", 0, 0, 0], ["Pb", "2a", 0, 0, 0.2988], ["Pb", "2b", 0.5, 0, 0.5007], ["Po", "2b", 0.5, 0, 0.8272], ["O", "8f", 0.2631, 0.2363, 0.8987], ["Br", "2a", 0, 0, 0.6572], ["Br", "2b", 0.5, 0, 0.1633]], "relaxed_in": "r²SCAN", "starting_structure": "a guess, made by putting other elements into another crystal's structure, with its cell estimated from like compounds, by learned potentials and a fit to DFT's volumes"}, "values": {"band_gap_eV": 2.56, "gap_type": "indirect", "valence_top_at": "near k = (0.5, 0.55, 0.01)", "conduction_bottom_at": "Γ", "least_direct_gap_eV": 2.97, "least_direct_gap_at": "Γ", "band_gap_with_spin_orbit_eV": 2.27, "least_direct_gap_with_spin_orbit_eV": 2.71}, "ground_state": {"method": "r²SCAN", "program": "dft", "energy_above_hull_meV_per_atom": 0, "band_gap_eV": 2.09, "band_gap_with_spin_orbit_eV": 1.8, "magnetic_order": "none"}, "run_times": {"this_property": ["HSE06 single point with band energies, 2 runs (10 atoms): 11 s (3×3×3 k-mesh, bands at 2 k-points) and 33 s (48 k-points, bands at 6 k-points) on 16 vCPUs.", "HSE06+SOC single point with band energies (10 atoms, 3×3×3 k-mesh, bands at 2 k-points): 3.8 min on 16 vCPUs (Intel Xeon).", "Together these used 73 vCPU-minutes."]}}